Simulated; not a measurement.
{"property": "how strain changes a point defect's energies", "host": "fcc Al", "formula": "Al", "defect": "Nb on a site of Al", "symbol": "Nb_Al", "method": "Plane-wave PAW DFT in our DFT code, in a supercell of 108 sites with 8×8×8 k-points, Methfessel–Paxton smearing of 0.2 eV and the defect's own symmetry, at 0 K and without vibrations, dispersion or spin–orbit coupling. It started on that site and was rattled and relaxed, and no other site was searched. PBEsol relaxed the atoms to 0.005 eV/Å without strain, and to 0.01 at each strain of the series. r²SCAN and RPBE each moved the atoms again, without strain. Each method has its own lattice and elastic constants, and its cutoff's middle is 390 eV in PBEsol, 450 eV in r²SCAN and 390 eV in RPBE. Each relaxed cell was searched for lower electronic states of that symmetry. A strained one starts from the unstrained structure and magnetic order, so another form may come lower under strain. Dipoles come from the stress less the perfect supercell's, averaged over the defect's own symmetry.", "known_error": "On about 4×4×4 k-points the main method (PBEsol, or RPBE in Fe, Co and Ni) missed 63 measured volumes of solutes and vacancies in elemental metals by just over 25% of their mean size on average, with every clear sign right, which narrowly fails a mark that was set beforehand. It was worst in iron and for both vacancies that were checked, whose contractions came out about twice the measured ones. No compound was checked. The series' departures from straight lines depend on the k-mesh, and are unsure.", "definitions": "Strain and stress are positive in tension. The conventional cell's a lies along x and its b in the plane of x and y, and tensors are listed as xx, yy, zz, yz, xz and xy. The elastic dipole is minus the formation energy's slope in the strain, with the atoms' chemical potentials fixed. The relaxation volume is that energy's slope in the pressure, where 1 Å³ is 6.24 meV/GPa. It's the crystal's change of volume at a fixed number of sites. An atom's listed neighbours are only its nearest, and may leave out bonds that are over about a tenth longer. Under biaxial strain the crystal is a film on the named plane with a free face, and under uniaxial stress a bar along the named direction with free sides, both by linear elasticity.", "notes": [], "host_crystal": {"space_group": "Fm-3m", "a_b_c_Å": {"PBEsol": [4.015, 4.015, 4.015], "r²SCAN": [3.994, 3.994, 3.994], "RPBE": [4.065, 4.065, 4.065]}, "volume_per_atom_Å3": {"PBEsol": 16.18, "r²SCAN": 15.93, "RPBE": 16.8}, "bulk_modulus_GPa": {"PBEsol": 82, "r²SCAN": 92, "RPBE": 76}, "elastic_constants_in_PBEsol_GPa": {"C11": 118, "C12": 64, "C44": 36}}, "structure_in_PBEsol": {"point_group_within_0.04_Å": "m-3m", "in_words": "One Nb has 12 Al at 2.81 Å, and lies on a site of Al, which in the perfect crystal has 12 neighbours at a mean 2.84 Å.", "nearest_atoms_Å": ["Nb 0.00 0.00 0.00", "Al 1.99 1.99 0.00", "Al 1.99 0.00 1.99", "Al 1.99 0.00 -1.99", "Al -1.99 1.99 0.00", "Al -1.99 -1.99 0.00", "Al 0.00 -1.99 -1.99", "Al -1.99 0.00 1.99", "Al 0.00 1.99 1.99", "Al 0.00 -1.99 1.99", "Al 1.99 -1.99 0.00", "Al -1.99 0.00 -1.99", "Al 0.00 1.99 -1.99"]}, "Bader_charges_and_volumes_in_PBEsol": "Nb -0.38 e and 20.0 Å³", "elastic_dipole_eV": {"PBEsol": [0.1, 0.1, 0.1, 0.0, 0.0, 0.0], "r²SCAN": [1.3, 1.3, 1.3, 0.0, 0.0, 0.0], "RPBE": [0.2, 0.2, 0.2, 0.0, 0.0, 0.0]}, "relaxation_volume_Å3": {"PBEsol": 0.3, "r²SCAN": 2.3, "RPBE": 0.4}, "slopes_of_the_formation_energy": {"meV_per_%_of_biaxial_strain": {"(1 1 1)": {"PBEsol": -2, "r²SCAN": -16, "RPBE": -2}}, "meV_per_%_of_strain_under_uniaxial_stress": {"[1 0 0]": {"PBEsol": 0, "r²SCAN": -4, "RPBE": -1}}}, "agreement_of_the_methods": "Each of the defect's volumes and slopes has 3 methods. Of the 2 that aren't close to zero, they agree on every sign, and their range is a median 89% of the largest size. With PBEsol in VASP at 600 eV, on the same lattice, elastic constants and k-points, the relaxation volume of the defect is -0.4 Å³ against 0.3, which differs by 4% of the host's volume per atom. Its dipole's components change by up to 0.3 eV and its principal values by 0.3, of at most 0.1.", "series_in_PBEsol": {"hydrostatic_pressure": {"volume_change_%": [-1.5, 0.0, 1.5], "pressure_GPa": [1.28, 0.0, -1.19], "defect": {"change_in_formation_energy_meV": [4, 0, 0], "mean_distance_from_Nb_to_its_12_nearest_Al_Å": [2.8, 2.81, 2.821]}}, "biaxial_strain_on_(1 1 1)": {"strain_%": [-2.0, -1.0, 0.0, 1.0, 2.0], "stress_GPa": [-3.16, -1.48, 0.0, 1.28, 2.36], "volume_change_per_unit_strain": 1.12, "defect": {"change_in_formation_energy_meV": [10, 6, 0, 8, 18], "mean_distance_from_Nb_to_its_12_nearest_Al_Å": [2.792, 2.803, 2.81, 2.817, 2.826]}}, "uniaxial_stress_along_[1 0 0]": {"strain_%": [-1.0, 0.0, 1.0], "stress_GPa": [-0.74, 0.0, 0.73], "volume_change_per_unit_strain": 0.3, "defect": {"change_in_formation_energy_meV": [-3, 0, -3], "mean_distance_from_Nb_to_its_12_nearest_Al_Å": [2.809, 2.81, 2.813]}}}, "run_times": ["PBEsol relaxation, in our DFT code (108 atoms): 17 s on 16 vCPUs (AMD EPYC).", "PBEsol relaxation and search for lower states of the perfect supercell, in our DFT code (108 atoms): 41 s on 16 vCPUs (AMD EPYC).", "PBEsol relaxation and search for lower states, in our DFT code (108 atoms): 118 s on 16 vCPUs (AMD EPYC).", "PBEsol relaxations and searches for lower states under strain of the perfect supercell, in our DFT code, 3 runs (108 atoms): 75 to 304 s each on 16 vCPUs (AMD EPYC).", "PBEsol relaxations and searches for lower states under strain, in our DFT code, 3 runs (108 atoms): 209 to 895 s each on 16 vCPUs (AMD EPYC, Intel Xeon).", "r²SCAN relaxation and search for lower states of the perfect supercell, in our DFT code (108 atoms): 57 s on 16 vCPUs (AMD EPYC).", "r²SCAN relaxation and search for lower states, in our DFT code (108 atoms): 404 s on 16 vCPUs (Intel Xeon).", "RPBE relaxation and search for lower states of the perfect supercell, in our DFT code (108 atoms): 39 s on 16 vCPUs (AMD EPYC).", "RPBE relaxation and search for lower states, in our DFT code (108 atoms): 222 s on 16 vCPUs (Intel Xeon)."]}